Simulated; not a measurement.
{"film": "amorphous In–Ga–Zn oxide (In:Ga:Zn = 1:2:1)", "defect": "one added H", "method": "Plane-wave PAW DFT in VASP 6.6.1, with the potentials In_d, Ga_d_GW, Zn, O and H, at 450 eV, in a periodic amorphous cell of about 72 metal atoms, made self-consistent at the one k-point (¼, ¼, ¼). Each run begins with a rough one in PBEsol, which in a charged cell gives a BRMIX warning, as it starts from neutral atoms. Every run is a single point at a structure that r²SCAN relaxed in our DFT code, in a cell that a learned potential had quenched. A defect's structure is a minimum from a search about one site. It needn't be the lowest there, nor its charge the stable one. The cell has one defect for about 100 O, and a uniform background cancels any charge. Its O are matched to the perfect film's by the least movement, which also names any vacant site, and a distance from the defect is from the nearest of that site and its H. r²SCAN and LAK are meta-GGAs, and HSE06 is a screened hybrid. A quadrupole coupling, as NMR sees it, is C_Q = eQV_zz/h, where V_zz is the largest principal value in size of the electric field gradient at the nucleus, with the atoms at rest and no spin. η is that tensor's asymmetry, from 0 to 1, and near 1 the sign of C_Q means little. Q is 2.85783 for ²H, −25.58 for ¹⁷O, 772 for ¹¹⁵In, 107 for ⁷¹Ga and 122 for ⁶⁷Zn, in mb (Pyykkö, Mol. Phys. 116, 1328, 2018), the last good to 8%. The cores are frozen, so their polarisation is left out. The atoms described are any H, any hydroxyl's O, the nearest metal to any H on metal and, where electrons are trapped, the nearby metal or pair of metals whose spheres gain most s electrons in r²SCAN. Beside an H, those must also match the metals that hold the electrons in our DFT code. If that leaves no O or no metal, the most changed one is added, which is that within 4 Å whose 1s level the defect moves most, up or down. In, Ga and Zn count as bonded to O within 2.65, 2.35 and 2.5 Å, and to H within 2.45, 2.2 and 2.25, and H to O within 1.3.", "film's_making": "The film is modelled by 8 cubic, periodic and stoichiometric cells of 171 atoms, with no surface and no hydrogen of their own. A learned potential cooled each from a melt, at 10 K/ps from 1,900 to 700 K, at no pressure. r²SCAN relaxed the cells to zero pressure, though a cube keeps a shear stress of about 1 GPa, and aged them: it put a vacancy (neutral, and +2) or a proton at each O, or a hydride beside each metal atom, relaxed, undid that and relaxed again, and kept any form that was over 0.04 eV lower with no O–O or metal–metal bond. A wider search can still find lower ones. A sputtered or ALD film isn't made so, and its structure may differ.", "known_errors": "Against PySCF's r²SCAN with all electrons in 11 small molecules, the gradients at In, Ga and Zn were on average 10 to 12% too small with the usual potentials, and 2 to 4% with semicore ones, which free the next s and p shells. With either they were about 4% too small at O, and 3% too large at H. In four cells of amorphous InGaZnO₄, semicore potentials raised In's by 10%, Ga's by 9% and Zn's by 4%. No value here is corrected for that. In five defects' cells with the usual potentials, a cutoff of 600 eV or four k-points moved an element's in r²SCAN by under 1% on average. No larger cell was tried, and no second code has repeated a film.", "lab_check": "Against seven measured couplings of Zn, Ga and O in crystalline oxides and hydroxides, r²SCAN's median miss was 20%, which misses our bar of 15%, LAK's 20% and HSE06's 18%. r²SCAN's were 20 to 26% too small at three Ga, 43% at the one Zn, and up to 17% too large at three O. With semicore potentials, which we tried afterwards, its median miss was 18%. We found none at In or H, or in a film.", "series": "Quadrupole couplings: added H atoms in amorphous In–Ga–Zn oxide (In:Ga:Zn = 1:2:1)", "cell": {"name": "cell 7, site 89", "atoms_with_no_defect": "In18 Ga36 Zn18 O99", "side_Å": 12.81, "film's_density_g/cm³": 5.66}, "charge": "−1", "hydrogen_is": "a hydroxyl", "atoms_within_4_Å_of_the_defect_or_described_below,_by_their_numbers_in_this_cell,_xyz_in_Å": "H 171: 0.00 0.00 0.00; O 168: 0.19 0.65 0.69; In 12: -0.96 0.59 -2.21; O 91: -0.33 -2.35 0.95; Zn 63: 2.51 0.63 0.38; O 148: -2.57 -0.17 0.58; In 10: -1.37 -0.92 2.14; In 9: 0.66 2.65 -0.25; Zn 71: -2.02 1.61 0.98; O 160: 2.10 1.34 -1.42; O 129: 2.40 -0.95 1.54; Zn 54: 0.45 -2.28 -1.93; O 89: 0.73 -0.65 -3.11; Zn 59: -1.78 -2.92 -0.28; O 92: -1.43 -2.42 -2.04; O 164: -0.69 3.17 1.30; O 144: -1.69 1.13 2.92; O 100: 2.33 2.42 1.25; O 96: 1.86 -3.00 -0.83; Ga 28: 2.43 0.02 -2.80; O 120: -0.30 3.02 -2.16; Ga 53: 2.78 -2.57 0.65; Zn 61: 1.57 -1.78 3.09", "about_this_form": ["In r²SCAN this form's highest filled level lies over the conduction edge or within 0.3 eV of it, so in a larger cell the band may take its electrons.", "Its H is bonded as at charge +1, and metals nearby trap the two further electrons. Except in Ga-rich films with no In, such forms nearly always lie over their site's form at +1 in HSE06, even with the Fermi level at the conduction edge.", "The film doesn't go back once this defect is undone, so its changes include a lasting rearrangement."], "nuclei": [{"nucleus": "²H of atom 171", "is": "a hydroxyl's H", "neighbours_(and_how_many_O_each_metal_has)": "nearest O at 0.968 and 2.55 Å; its O has In at 2.26 Å (6 O), Zn at 2.34 Å (5 O), Zn at 2.42 Å (5 O), In at 2.64 Å (6 O)", "C_Q_MHz": {"r²SCAN": 0.295, "LAK": 0.295, "HSE06": 0.297}, "η": {"r²SCAN": 0.04, "LAK": 0.04, "HSE06": 0.04}}, {"nucleus": "¹⁷O of atom 168", "is": "a hydroxyl's O", "neighbours_(and_how_many_O_each_metal_has)": "In at 2.26 Å (6 O), Zn at 2.34 Å (5 O), Zn at 2.42 Å (5 O), In at 2.64 Å (6 O); H at 0.968 Å", "from_the_defect_Å": 0.97, "in_the_perfect_film": "Zn at 1.97 Å (5 O), In at 2.06 Å (5 O), In at 2.12 Å (6 O)", "moved_from_there_Å": 1.26, "in_the_perfect_film_in_r²SCAN": {"C_Q_MHz": -3.75, "η": 0.82}, "C_Q_MHz": {"r²SCAN": -6.31, "LAK": -6.65, "HSE06": -6.31}, "η": {"r²SCAN": 0.43, "LAK": 0.4, "HSE06": 0.47}}, {"nucleus": "¹¹⁵In of atom 12", "is": "a metal with a share of the trapped electrons", "neighbours": "O at 2.16, 2.28 and 2.52 Å; nearest metal Ga at 3.02 Å", "from_the_defect_Å": 2.48, "in_the_perfect_film": "O at 2.06, 2.11, 2.16, 2.18 and 2.30 Å; nearest metal Ga at 2.95 Å", "moved_from_there_Å": 0.53, "s_electrons_gained_in_r²SCAN": 0.37, "in_the_perfect_film_in_r²SCAN": {"C_Q_MHz": 233, "η": 0.27}, "C_Q_MHz": {"r²SCAN": -271, "LAK": -277, "HSE06": -282}, "η": {"r²SCAN": 0.96, "LAK": 0.94, "HSE06": 0.95}}], "other_atoms_within_4_Å": {"columns": "the atom (and its neighbours), its distance from the defect in Å, C_Q in MHz in the perfect film in r²SCAN, the same here in r²SCAN, LAK and HSE06, and η here in r²SCAN", "rows": ["O 91 (InGaZn) 2.55 3.92 3.78 3.59 3.87 0.93", "Zn 63 (5 O, was 4 O) 2.61 -15.2 -15.4 -15.7 -15.9 0.96", "O 148 (InGaZn) 2.64 -3.81 4.71 4.42 4.96 0.70", "In 10 (6 O, was 5 O) 2.70 262 240 238 251 0.82", "In 9 (6 O) 2.74 140 94 92 97 0.82", "Zn 71 (5 O) 2.76 20.9 27.5 28.0 27.7 0.77", "O 160 (InGaZn2) 2.87 3.47 3.66 3.48 3.83 0.27", "O 129 (GaZn3) 3.01 2.28 2.11 1.99 2.15 0.51", "Zn 54 (4 O) 3.02 -27.3 -22.2 -22.5 -23.1 0.49", "O 89 (In2GaZn, was In2Ga) 3.26 5.34 -1.88 -1.86 -2.01 0.79", "Zn 59 (4 O) 3.43 38.5 36.3 36.9 36.5 0.30", "O 92 (GaZn2, was InGaZn2) 3.47 -3.42 -4.72 -4.54 -4.87 0.73", "O 164 (In2GaZn) 3.49 3.54 2.62 2.46 2.79 0.99", "O 144 (In3Zn) 3.56 4.49 3.45 3.14 3.69 0.52", "O 100 (InGa2Zn) 3.58 3.26 2.83 2.70 2.95 0.47", "O 96 (Ga2Zn) 3.63 4.75 5.03 4.70 5.20 0.46", "Ga 28 (4 O) 3.71 19.5 21.4 21.5 22.0 0.38", "O 120 (In2GaZn, was InGaZn) 3.73 4.54 3.57 3.48 3.70 0.83", "Ga 53 (4 O) 3.85 22.8 22.4 22.4 23.2 0.81", "Zn 61 (4 O) 3.90 21.7 20.9 21.1 21.2 0.83"]}, "run_times": ["r²SCAN ground state, with core levels and field gradients, in VASP, 2 runs (171 to 172 atoms): 662 to 730 s each on 16 vCPUs (AMD EPYC).", "LAK ground state, with core levels and field gradients, in VASP (172 atoms): 645 s on 16 vCPUs (Intel Xeon).", "HSE06 ground state, with core levels and field gradients, in VASP (172 atoms): 3,644 s on 16 vCPUs (AMD EPYC)."]}